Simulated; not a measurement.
{"formula": "BaMgIn2Ga", "space_group": "I-4m2", "property": "electric field gradients and quadrupole couplings", "method": {"name": "r²SCAN", "program": "dft", "known_error": "In our tests on 74 crystals, 83 quadrupole couplings of various elements lay typically 10% from the measured ones, and within 25% four times in five, though small ones can be far off."}, "notes": ["The gradients are for atoms at rest. Vzz is the tensor's principal value of largest size. A coupling is the size of eQVzz/h, for the isotope's tabulated quadrupole moment Q (Stone, IAEA, INDC(NDS)-0833, 2021).", "Spin–orbit coupling is left out, which can move the gradients at and beside In. In our tests it moved some heavy elements' by next to nothing, and Bi's in Bi₂Se₃ by over half."], "caution": "Some of these results are doubtful; see the notes after them.", "values": {"sites": {"Ba": {"Vzz_1e21_V_per_m2": 4.58, "asymmetry": 0.0, "isotope": "137Ba", "quadrupole_coupling_size_MHz": 26.1, "highest_NQR_line_MHz": 13.1}, "Mg": {"Vzz_1e21_V_per_m2": -1.41, "asymmetry": 0.0, "isotope": "25Mg", "quadrupole_coupling_size_MHz": 6.81, "highest_NQR_line_MHz": 2.04}, "In": {"Vzz_1e21_V_per_m2": -5.64, "asymmetry": 0.81, "isotope": "115In", "quadrupole_coupling_size_MHz": 105, "highest_NQR_line_MHz": 16.6}, "Ga": {"Vzz_1e21_V_per_m2": -2.95, "asymmetry": 0.0, "Vzz_axis": "along c", "isotope": "69Ga", "quadrupole_coupling_size_MHz": 12.2, "highest_NQR_line_MHz": 6.09}}}, "structure": {"cell": {"a": 4.745, "c": 12.355}, "sites": [["Ba", "2a", 0, 0, 0], ["Mg", "2c", 0, 0.5, 0.25], ["In", "4e", 0, 0, 0.3823], ["Ga", "2d", 0, 0.5, 0.75]], "relaxed_in": "r²SCAN", "starting_structure": "a calculated one from the Alexandria database"}, "ground_state": {"method": "r²SCAN", "program": "dft", "energy_above_hull_meV_per_atom": 56, "magnetic_order": "none"}, "notes_on_the_results": {"notes": ["By Löwdin's projections, Ga's p orbital along the axis of Vzz holds 0.77 electrons, and the two across it 0.76 each on average. These counts move charge from anions to cations, so they compare only between sites with like neighbours, and to about 0.03 electron. In our tests an imbalance of under 0.2 electron followed the gradient poorly.", "At Ba, Mg and In, a coarser mesh of k-points may change the gradient by up to a quarter, or by 0.04 × 10²¹ V/m² where it is small.", "Where the asymmetry is near 1, Vzz's sign and axis say little."]}, "run_times": {"this_property": ["r²SCAN single point with electric field gradients (5 atoms, 3,087 k-points): 14 s on 16 vCPUs (AMD EPYC).", "r²SCAN single point with electric field gradients (5 atoms, 1,600 k-points): 27 s on 4 vCPUs (AMD EPYC).", "r²SCAN single point (5 atoms, 800 k-points): 21 s on 4 vCPUs (AMD EPYC).", "Together these used 6.9 vCPU-minutes."]}}